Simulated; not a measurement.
{"film": "amorphous In–Ga–Zn oxide (In:Ga:Zn = 1:4:1)", "defect": "one added H", "method": "Plane-wave PAW DFT in VASP 6.6.1, with the potentials In_d, Ga_d_GW, Zn, O and H, at 450 eV, in a periodic amorphous cell of about 72 metal atoms, made self-consistent at the one k-point (¼, ¼, ¼). Each run begins with a rough one in PBEsol, which in a charged cell gives a BRMIX warning, as it starts from neutral atoms. Every run is a single point at a structure that r²SCAN relaxed in our DFT code, in a cell that a learned potential had quenched. A defect's structure is a minimum from a search about one site. It needn't be the lowest there, nor its charge the stable one. The cell has one defect for about 100 O, and a uniform background cancels any charge. Its O are matched to the perfect film's by the least movement, which also names any vacant site, and a distance from the defect is from the nearest of that site and its H. r²SCAN and LAK are meta-GGAs, and HSE06 is a screened hybrid. A shift is a core electron's binding energy, as XPS sees it, less its element's mean in the perfect cell. An initial-state shift has no hole, and is that of the depth of r²SCAN's 1s level, for the metals too. A shift with the hole comes from the cost in total energy of taking an electron from one atom's O 1s, In 3d, Ga 2p or Zn 2p shell and out of the cell, while the valence electrons relax, without spin, and the atoms and the other core electrons are held. That cost less the 1s level's depth is set against its mean over eight O, or two atoms of that metal, drawn at random from the perfect cell, and the difference is added to the initial-state shift. A defect's cell is aligned with the perfect one on the levels of the half of the atoms that lie furthest from the defect. The atoms described are any hydroxyl's O, the nearest metal to any H on metal and, where electrons are trapped, the nearby metal or pair of metals whose spheres gain most s electrons in r²SCAN. Beside an H, those must also match the metals that hold the electrons in our DFT code. If that leaves no O or no metal, the most changed one is added, which is that within 4 Å whose 1s level the defect moves most, up or down. In, Ga and Zn count as bonded to O within 2.65, 2.35 and 2.5 Å, and to H within 2.45, 2.2 and 2.25, and H to O within 1.3.", "film's_making": "The film is modelled by 8 cubic, periodic and stoichiometric cells of 174 atoms, with no surface and no hydrogen of their own. A learned potential cooled each from a melt, at 10 K/ps from 1,900 to 700 K, at no pressure. r²SCAN relaxed the cells to zero pressure, though a cube keeps a shear stress of about 1 GPa, and aged them: it put a vacancy (neutral, and +2) or a proton at each O, or a hydride beside each metal atom, relaxed, undid that and relaxed again, and kept any form that was over 0.04 eV lower with no O–O or metal–metal bond. A wider search can still find lower ones. A sputtered or ALD film isn't made so, and its structure may differ.", "known_errors": "An initial-state shift can have the wrong sign beside a defect: in our first 450 or so defects, r²SCAN's hole added 0.4 to 1.0 eV at a hydroxyl, and took 0.3 to 1.0 eV from a metal with trapped electrons, 0.2 ± 0.1 from a hydride's metal and 0.1 ± 0.2 from an O beside a vacancy. Beside a charged defect that was alone, with no free carriers, the shifts would be roughly 0.2 eV higher for each positive charge and lower for each negative one, which can be 100% of them, and that isn't added. The few drawn atoms leave the zero of the shifts with a hole unsure by about 0.04 eV, or 8% of a shift of 0.5 eV. In five defects' cells, a cutoff of 600 eV or four k-points moved r²SCAN's shifts by at most 0.01 eV, or 2% of their mean size. Between gases, such shifts were within about 5% of those of PySCF with all electrons, though each metal had only two or three gases. No larger cell was tried, and no second code has repeated a film.", "lab_check": "Against hydroxyls' measured O 1s shifts in eight crystalline hydroxides and oxyhydroxides, r²SCAN's were 14% (0.16 eV) off on average, mostly too small, which passes our bar of 25%. LAK's and HSE06's were 12% off. In amorphous InGaZnO₄, ZnGa₂O₄ and ZnAl₂O₄, seven separations of O 1s from a metal's line, less the same in that metal's own oxide, were 92% (0.23 eV) off in r²SCAN, which misses that bar, though the sources themselves scatter by 0.1 to 0.3 eV. The shifts of metal–metal bonds in GaSe and InSe had the right sign and were 33% too small, but are too few for a test. No shift at a vacancy or a hydride was checked.", "series": "XPS shifts: added H atoms in amorphous In–Ga–Zn oxide (In:Ga:Zn = 1:4:1)", "cell": {"name": "cell 8, site 169", "atoms_with_no_defect": "In12 Ga48 Zn12 O102", "side_Å": 12.8, "film's_density_g/cm³": 5.53}, "charge": "−1", "hydrogen_is": "a hydroxyl", "atoms_within_4_Å_of_the_defect_or_described_below,_by_their_numbers_in_this_cell,_xyz_in_Å": "H 174: 0.00 0.00 0.00; O 172: 0.82 0.56 0.04; O 131: -1.44 -0.85 -0.30; Ga 12: -0.66 -1.32 -1.90; In 10: 0.02 1.93 1.44; O 127: 1.21 -1.23 -1.69; Ga 58: 1.47 -1.97 0.01; O 83: 0.20 -2.04 1.40; Zn 67: -2.42 0.60 0.63; Ga 39: 2.05 0.49 -1.61; O 122: -1.46 2.25 -0.10; In 11: -0.74 1.61 -2.37; O 100: -1.51 0.75 2.45; Ga 42: -1.40 -2.61 0.60; O 95: 1.54 0.96 2.63; Ga 36: 2.91 0.44 1.49; O 169: 2.79 -1.47 1.20; O 171: 1.36 2.00 -2.38; O 149: 3.31 0.95 -0.28; O 109: -0.96 -3.09 -1.25; O 162: -2.61 -1.88 1.88; Ga 24: -2.50 -0.44 -3.46", "about_this_form": ["Its H is bonded as at charge +1, and metals nearby trap the two further electrons. Except in Ga-rich films with no In, such forms nearly always lie over their site's form at +1 in HSE06, even with the Fermi level at the conduction edge."], "atoms": [{"line": "O 1s of atom 172", "is": "a hydroxyl's O", "neighbours_(and_how_many_O_each_metal_has)": "Ga at 2.06 Å (5 O), In at 2.12 Å (5 O); H at 0.993 Å", "from_the_defect_Å": 0.99, "in_the_perfect_film": "Ga at 1.99 Å (5 O), Ga at 2.00 Å (5 O), In at 2.11 Å (5 O)", "moved_from_there_Å": 0.31, "initial-state_shift_in_r²SCAN_eV": 0.12, "of_which_the_change_from_the_perfect_film_eV": 0.61, "shift_with_the_hole_eV": {"r²SCAN": 0.5, "LAK": 0.63, "HSE06": 0.5}}, {"line": "In 3d of atom 11", "is": "a metal with a share of the trapped electrons", "neighbours": "O at 2.09, 2.14, 2.31 and 2.47 Å; nearest metal Ga at 2.91 Å", "from_the_defect_Å": 2.96, "in_the_perfect_film": "O at 2.05, 2.09, 2.09, 2.20 and 2.39 Å; nearest metal Ga at 3.13 Å", "moved_from_there_Å": 0.54, "s_electrons_gained_in_r²SCAN": 0.12, "initial-state_shift_in_r²SCAN_eV": 0.27, "of_which_the_change_from_the_perfect_film_eV": 0.14, "shift_with_the_hole_eV": {"r²SCAN": -0.33, "LAK": -0.3, "HSE06": -0.36}}, {"line": "Ga 2p of atom 24", "is": "a metal with a share of the trapped electrons", "neighbours": "O at 1.88, 1.94, 1.96 and 2.03 Å; nearest metal Ga at 2.57 Å", "from_the_defect_Å": 4.29, "in_the_perfect_film": "O at 1.87, 1.87, 1.90, 1.94 and 2.09 Å; nearest metal Ga at 2.70 Å", "moved_from_there_Å": 0.14, "s_electrons_gained_in_r²SCAN": 0.05, "initial-state_shift_in_r²SCAN_eV": 0.6, "of_which_the_change_from_the_perfect_film_eV": 0.34, "shift_with_the_hole_eV": {"r²SCAN": 0.06, "LAK": 0.04, "HSE06": 0.08}}], "other_atoms_within_4_Å": {"columns": "the atom (and its neighbours), its distance from the defect in Å, its initial-state shift in r²SCAN, and the change in that from the perfect film, in eV", "rows": ["O 131 (Ga2Zn, was InGa2) 1.70 -0.57 -0.81", "Ga 12 (4 O) 2.41 0.22 0.00", "In 10 (5 O) 2.41 -0.28 0.07", "O 127 (Ga3) 2.42 0.63 0.29", "Ga 58 (4 O, was 5 O) 2.46 0.22 0.04", "O 83 (InGa2, was In2Ga2) 2.48 -0.23 -0.30", "Zn 67 (4 O) 2.57 -0.31 -0.67", "Ga 39 (5 O) 2.66 0.07 0.14", "O 122 (In2Zn2) 2.68 -0.41 -0.38", "O 100 (In2Zn2) 2.97 -0.07 -0.26", "Ga 42 (5 O, was 4 O) 3.02 -0.24 -0.42", "O 95 (InGa2) 3.20 -0.14 -0.06", "Ga 36 (4 O) 3.30 0.23 0.03", "O 169 (InGa2Zn) 3.38 0.40 0.06", "O 171 (InGaZn) 3.39 -0.15 -0.30", "O 149 (Ga3Zn) 3.46 0.20 0.08", "O 109 (Ga3Zn) 3.47 0.01 -0.65", "O 162 (InGa2) 3.73 0.09 -0.40"]}, "initial-state_shifts_in_r²SCAN_of_the_cell's_101_O_other_than_a_hydroxyl's": {"mean_change_from_the_perfect_film_of_the_11_within_4_Å_eV": -0.25, "greatest_eV": {"here": 0.79, "at_the_same_sites_in_the_perfect_film": 0.79}, "number_over_+0.8_eV": {"here": 0, "at_the_same_sites_in_the_perfect_film": 0}}, "rough_addition_to_the_shifts_beside_the_defect_if_it_were_alone,_with_no_background_or_free_carriers,_as_a_point_charge_in_the_film's_calculated_static_permittivity_eV": -0.23, "mean_seconds_for_one_hole_on_16_vCPUs,_with_the_last_two_starting_from_r²SCAN's_orbitals": {"the start in PBEsol": 310, "r²SCAN": 497, "LAK": 526, "HSE06": 3054}, "run_times": ["r²SCAN ground state, with core levels and field gradients, in VASP, 2 runs (174 to 175 atoms): 636 to 799 s each on 16 vCPUs (AMD EPYC, Intel Xeon).", "single points with a core hole in r²SCAN, then LAK, then HSE06, in VASP, 3 runs (175 atoms): 3,569 to 5,127 s each on 16 vCPUs (AMD EPYC, Intel Xeon).", "LAK ground state, with core levels and field gradients, in VASP (175 atoms): 699 s on 16 vCPUs (Intel Xeon).", "HSE06 ground state, with core levels and field gradients, in VASP (175 atoms): 4,277 s on 16 vCPUs (Intel Xeon)."]}